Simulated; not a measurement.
{"formula": "Re2P5", "space_group": "P-1", "property": "effective masses", "method": {"name": "r²SCAN without spin–orbit coupling or phonons, as the bare bands' conductivity masses, averaged over each edge's carriers at 300 K", "program": "The DFT code and BoltzTraP2 26.3.1"}, "notes": ["A carrier's mass is the harmonic mean over directions.", "The distance to the next band is the least at one k-point, among the states within 0.1 eV of the edge.", "Spin–orbit coupling on its heavy atoms can change the masses markedly."], "caution": "Some of these results are doubtful; see the notes after them.", "values": {"electron_mass_mₑ": 2.2, "electron_masses_by_direction_mₑ": {"at 6° from a": 1.4, "at 23° from [11−1]": 2.0, "at 15° from [011]": 11}, "electron_density_of_states_mass_mₑ": 3.7, "effective_density_of_conduction_states_at_300_K_per_cm3": 1.8e+20, "conduction_bottom_at": "Γ", "distance_to_the_next_conduction_band_eV": 0.13, "hole_mass_mₑ": 0.89, "hole_masses_by_direction_mₑ": {"at 28° from [11−1]": 0.64, "at 20° from [011]": 0.9, "at 16° from [1−11]": 1.5}, "hole_density_of_states_mass_mₑ": 0.86, "effective_density_of_valence_states_at_300_K_per_cm3": 2e+19, "valence_top_at": "Γ", "distance_to_the_next_valence_band_eV": 0.25}, "structure": {"cell": {"a": 7.35, "b": 8.251, "c": 8.363, "alpha": 69.77, "beta": 67.88, "gamma": 87.07}, "sites": [["Re", "2i", 0.0566, 0.0879, 0.0976], ["Re", "2i", 0.1786, 0.5204, 0.2502], ["Re", "2i", 0.3037, 0.142, 0.7103], ["Re", "2i", 0.4258, 0.5783, 0.8577], ["P", "2i", 0.0228, 0.7823, 0.168], ["P", "2i", 0.108, 0.4158, 0.0479], ["P", "2i", 0.1364, 0.0403, 0.3679], ["P", "2i", 0.1607, 0.584, 0.5208], ["P", "2i", 0.2703, 0.8441, 0.7401], ["P", "2i", 0.281, 0.2532, 0.4034], ["P", "2i", 0.3188, 0.8354, 0.4648], ["P", "2i", 0.3755, 0.4517, 0.636], ["P", "2i", 0.3986, 0.0858, 0.9533], ["P", "2i", 0.4651, 0.6917, 0.056]], "relaxed_in": "r²SCAN", "starting_structure": "a measured one from the Crystallography Open Database"}, "ground_state": {"method": "r²SCAN", "program": "dft", "energy_above_hull_meV_per_atom": 0, "magnetic_order": "none"}, "notes_on_the_results": {"notes": ["The gap of these bands, 0.65 eV, is well under HSE06's with spin–orbit coupling, 1.10, so their edges may be other states than the real ones, or have other shapes.", "The remaining notes are on the crystal's structure and ground state.", "At its size, the gap in r²SCAN is typically 20 to 40% too narrow, by our tests, and can be under half the real one."], "on_the_method": {"known_error": "These bands' gap is far from HSE06's, which our tests don't cover, and a light band's mass can then be off by a factor of two or more."}}, "run_times": {"this_property": ["r²SCAN single point with band energies, 5 runs (28 atoms, 60 k-points): from 33 s (bands at 71 k-points) to 49 s (bands at 320 k-points) on 16 vCPUs (AMD EPYC), summing to 3.6 min.", "BoltzTraP2, band interpolation and Boltzmann transport (28 atoms, 5 bands, 606 irreducible k-points): 6 s on 4 vCPUs (Intel Xeon).", "Together these used 57 vCPU-minutes."]}}